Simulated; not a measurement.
{"formula": "SrCuNb2O6F", "space_group": "I-4m2", "property": "effective masses", "method": {"name": "r²SCAN without spin–orbit coupling or phonons, as the bare bands' conductivity masses, averaged over each edge's carriers at 300 K", "program": "The DFT code and BoltzTraP2 26.3.1"}, "notes": ["A carrier's mass is the harmonic mean over directions.", "The distance to the next band is the least at one k-point, among the states within 0.1 eV of the edge.", "Values are capped at 50 mₑ. A heavier mass is only rough, and the interpolation's noise can make it far too light.", "Coordinates of k are in the reciprocal axes of the conventional cell.", "The remaining notes are on the crystal's structure and ground state.", "r²SCAN binds monovalent Cu in oxides too weakly against divalent Cu and the metal, by about 0.1 eV for each Cu atom in our test against measurement. So it makes Cu₂O unstable against CuO and Cu, though the real one is stable.", "r²SCAN puts Cu's and Ag's filled d levels too high, so such a compound's gap is typically 0.8 to 1.5 eV too narrow, and can close."], "caution": "Some of these results are doubtful; see the notes after them.", "values": {"electron_mass_mₑ": 0.58, "electron_masses_by_direction_mₑ": {"in the ab plane": 0.39, "along c": "over 50"}, "electron_density_of_states_mass_mₑ": 1.5, "effective_density_of_conduction_states_at_300_K_per_cm3": 4.6e+19, "conduction_bottom_at": "zone-boundary point k = (0, 0, 1)", "distance_to_the_next_conduction_band_eV": 0.01, "hole_mass_mₑ": 8.3, "hole_masses_by_direction_mₑ": {"in the ab plane": 5.9, "along c": "over 50"}, "hole_density_of_states_mass_mₑ": 12, "effective_density_of_valence_states_at_300_K_per_cm3": 1.1e+21, "valence_top_at": "near k = (0.12, 0.13, 0)", "distance_to_the_next_valence_band_eV": 0.3}, "structure": {"cell": {"a": 3.817, "c": 19.97}, "sites": [["Sr", "2a", 0, 0, 0], ["Cu", "2c", 0, 0.5, 0.25], ["Nb", "4e", 0, 0, 0.3779], ["O", "4e", 0, 0, 0.2879], ["O", "4f", 0, 0.5, 0.0934], ["O", "4f", 0, 0.5, 0.5965], ["F", "2b", 0, 0, 0.5]], "relaxed_in": "r²SCAN", "starting_structure": "a calculated one from the Materials Project"}, "ground_state": {"method": "r²SCAN", "program": "dft", "energy_above_hull_meV_per_atom": 60, "magnetic_order": "none"}, "notes_on_the_results": {"notes": ["Electrons, whose edge lies at the zone-boundary point k = (0, 0, 1): 0.39 mₑ in the ab plane and 94 along c, with a harmonic mean of 0.58. Their density-of-states mass, with all bands and valleys, is 1.49 mₑ. At the edge's own wavevector, the next band lies 0.04 eV higher. Among the states within 0.1 eV of the edge, that vertical distance falls to about 0.01 eV.", "Holes, whose edge lies at a point near k = (0.12, 0.13, 0): 5.86 mₑ in the ab plane and 56 along c, with a harmonic mean of 8.35. Their density-of-states mass, with all bands and valleys, is 12.3 mₑ. At the edge's own wavevector, the next band lies 0.50 eV lower. Among the states within 0.1 eV of the edge, that vertical distance falls to about 0.30 eV.", "The gap of these bands, 0.20 eV, is well under HSE06's with spin–orbit coupling, 1.28, so their edges may be other states than the real ones, or have other shapes."], "on_the_method": {"known_error": "We have no test on bands as narrow as its holes', whose masses depend strongly on the functional, and whose real carriers often hop as small polarons."}}, "run_times": {"this_property": ["r²SCAN single point with band energies, 3 runs (11 atoms, 144 k-points): from 11 s (bands at 1 k-point) to 17 s (bands at 60 k-points) on 4 vCPUs (AMD EPYC), summing to 40 s.", "r²SCAN single point with band energies, 3 runs (11 atoms, 144 k-points): from 9 s (bands at 138 k-points) to 21 s (bands at 320 k-points) on 16 vCPUs (AMD EPYC), summing to 47 s.", "BoltzTraP2, band interpolation and Boltzmann transport (11 atoms, 5 bands, 251 irreducible k-points): 6 s on 4 vCPUs (AMD EPYC).", "Together these used 16 vCPU-minutes."]}}